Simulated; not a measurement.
{"formula": "AuInS2", "space_group": "R-3m", "property": "orbital make-up of the electronic states", "method": {"name": "r²SCAN, with Löwdin's projections of the states", "program": "our DFT code", "known_error": "In our tests on 61 crystals, our DFT code and VASP agreed within 0.05 eV on a centre and 1 point on a share nine times in ten, but another choice of orbitals often changes a share by 10 to 60% of itself, and typically moves a centre by 0.1 eV, or by 0.3 for an early metal's d and 0.7 for a metal's p."}, "notes": ["Our DFT code projects the states on free atoms' orbitals, made orthogonal by Löwdin's method, and our own script averages over energy, so counts and shares are approximate.", "A shell's centre is the mean energy of the middle 80% of its filled states, over all its element's atoms, and its marks are the means around their 10% and 90% points. Its count includes its share of the bonds, so a formally empty shell has one too.", "Energies are from the valence-band top, and states are counted down to −12 eV, or −17 for In 5s, In 5p and S 3p. A shell may have gaps between its marks, so its centre is a mean and needn't be a level. Weight in a distant band can pull a mark far out, and the centre too.", "The shares of the highest filled and the lowest empty state are means over any states that are degenerate with them. Those within 0.3 eV can differ, since a flatter band nearby can outweigh that state.", "These states are calculated without spin–orbit coupling, which would split Au 5d and In 5p.", "The remaining notes are on the crystal's structure and ground state.", "The gap in r²SCAN is typically 20 to 30% too narrow, by our tests."], "caution": "Some of these results are doubtful; see the notes after them.", "values": {"filled_shells": {"Au 5d": {"electrons_per_atom": 9.6, "centre_eV": -2.62, "lower_mark_eV": -4.4, "upper_mark_eV": -1.2}, "In 5s": {"electrons_per_atom": 0.9, "centre_eV": -6.11, "lower_mark_eV": -12.6, "upper_mark_eV": -2.7}, "In 5p": {"electrons_per_atom": 1.6, "centre_eV": null, "lower_mark_eV": null, "upper_mark_eV": -1.5}, "S 3p": {"electrons_per_atom": 4.7, "centre_eV": -2.92, "lower_mark_eV": -5.9, "upper_mark_eV": -0.7}}, "shares_within_0.3_eV_of_the_valence_band_top_percent": {"S 3p": 74, "Au 5d": 22, "In 5p": 2, "the rest": 2}, "shares_within_0.3_eV_of_the_conduction_band_bottom_percent": {"In 5s": 36, "Au 5d": 9, "S 3p": 7, "In 5p": 1, "the rest": 47}, "shares_of_the_highest_filled_state_percent": {"S 3p": 77, "Au 5d": 21, "the rest": 2}, "shares_of_the_lowest_empty_state_percent": {"In 5s": 38, "Au 5d": 10, "the rest": 51}}, "structure": {"cell": {"a": 3.882, "c": 21.91}, "sites": [["Au", "3a", 0, 0, 0], ["In", "3b", 0, 0, 0.5], ["S", "6c", 0, 0, 0.1042]], "relaxed_in": "r²SCAN", "starting_structure": "a calculated one from the Open Quantum Materials Database"}, "ground_state": {"method": "r²SCAN", "program": "our DFT code", "energy_above_hull_meV_per_atom": 0, "magnetic_order": "none"}, "notes_on_the_results": {"notes": ["Part of In 5p lies far down, among the s bands, which pull its lower mark down to −13.4 eV, and can pull its centre too, which comes out at −6.23 eV, so neither is given as a value.", "The rest of the states lies in shells that aren't named, such as most elements' outer s, or in no orbital, as between the atoms. At the conduction-band bottom it is so large that the named shells are a poor description. Most metals' empty p shells aren't projected on, so their neighbours' counts and shares take in part of that weight."]}, "run_times": {"this_property": ["Our DFT code, r²SCAN single point with density of states (4 atoms, 8×8×8 k-mesh, 17×17×17 k-mesh for the density of states): 7 s on 16 vCPUs (AMD EPYC)."]}}